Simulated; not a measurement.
{"formula": "Ni3O4", "space_group": "Cmmm", "property": "magnetic ground state among collinear orders", "method": {"name": "r²SCAN+U (U = 2.4 eV on Ni)", "program": "dft", "known_error": "On oxides and halides with a U in our tests, it told rightly whether a magnet has a net moment or is an antiferromagnet in 158 of 184, missed measured ordered moments by 0.3 μB on average, and gave an order to 10 of 11 that really have none."}, "notes": ["The moments are spins alone, and a site's is that within a sphere whose radius is about 0.4 of its atom's shortest bond.", "A label such as Ni2 counts that element's sites, in the structure's order.", "In our tests on oxides of divalent Mn or Ni, the gap in r²SCAN with a U was mostly too narrow, by up to 1.8 eV."], "caution": "Some of these results are doubtful; see the notes after them.", "values": {"magnetic_order": "antiferromagnetic", "kind_of_order_is_decided_in_this_method": true, "net_moment_μB_per_formula_unit": 0.0, "site_moments_μB": {"Ni2": [1.66, -1.66]}, "list_of_orders": [{"order": "the ground state's order (spins opposed in all of the Ni2–Ni2 pairs at 2.85 Å, none at 2.98 Å and all at 4.12 Å)", "energy_meV_per_magnetic_atom": -103}, {"order": "spins opposed in none of the Ni2–Ni2 pairs at 2.85 Å, all at 2.98 Å and all at 4.12 Å", "energy_meV_per_magnetic_atom": -101}, {"order": "spins opposed in all of the Ni2–Ni2 pairs at 2.85 Å, none at 2.98 Å and 2/3 at 4.12 Å", "energy_meV_per_magnetic_atom": -77}, {"order": "spins opposed in none of the Ni2–Ni2 pairs at 2.85 Å, all at 2.98 Å and 2/3 at 4.12 Å", "energy_meV_per_magnetic_atom": -74}, {"order": "parallel spins", "energy_meV_per_magnetic_atom": 0}]}, "structure": {"cell": {"a": 5.942, "b": 8.202, "c": 2.847}, "sites": [["Ni", "2a", 0, 0, 0], ["Ni", "4f", 0.25, 0.25, 0.5], ["O", "4h", 0.2067, 0, 0.5], ["O", "4i", 0, 0.227, 0]], "relaxed_in": "r²SCAN+U (U = 2.4 eV on Ni)", "starting_structure": "a calculated one from the Materials Project"}, "ground_state": {"method": "r²SCAN+U", "program": "dft", "energy_above_hull_meV_per_atom": 10}, "notes_on_the_results": {"notes": ["By their coarse meshes of k-points, the list's energies can be several meV off.", "Spins are opposed in all of the Ni2–Ni2 pairs at 2.85 Å and in none at 2.97 Å. The pairs that O bridges at over 140° are Ni–O–Ni at 4.11 Å (166 to 170°), all opposed.", "This is the lowest state found from ten collinear starts. The list's distances and energies, per magnetic atom, are from rougher runs with fewer k-points, on the structure relaxed from parallel spins. With the two compared states relaxed and with the full k-points, this state lies 105 meV per magnetic atom below parallel spins. The list leaves out further states, from −53 up. The atoms that count as magnetic here are 2/3 of the Ni."]}}